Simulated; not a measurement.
{"material": "amorphous Hf₄₄Ba₂₇Si₂₀Al₉ oxide", "nominal_atomic_percent": {"Al": 3.35, "Ba": 10.06, "Hf": 16.39, "O": 62.76, "Si": 7.45}, "how_its_cells_were_made": "The learned potential PET-MAD-S 1.6 cooled 6 melts of about 99 atoms (starting temperature 4400 to 4500 K) at 98 to 99 K/ps, with its pressure corrected to DFT's, to 45% of their starting temperature, and then to 300 K in a few ps. VASP, in r²SCAN+rVV10 without spin, then relaxed each glass's atoms and volume at 0 K. Springs kept the hot anions from pairing. So fast a quench leaves more disorder than a real glass has, and the composition may really crystallise or unmix.", "cell": "Number 2 of 6. One cell's values scatter about the glass's.", "atoms_in_the_cell": {"Al": 2, "Ba": 10, "Hf": 17, "O": 63, "Si": 8}, "structure": {"method": "A learned potential's quench, last relaxed in r²SCAN+rVV10 by our DFT code.", "cubic_cell_side_angstrom": 11.355, "positions_angstrom": {"Al": [[3.35, 10.22, 7.54], [8.68, 8.11, 6.12]], "Ba": [[10.48, 2.68, 10.43], [9.3, 10.41, 11.27], [4.06, 8.18, 4.2], [7.48, 2.03, 4.02], [1.95, 10.21, 1.08], [10.26, 4.87, 6.32], [6.01, 5.12, 7.06], [2.16, 5.65, 0.65], [3.37, 2.21, 10.62], [6.66, 10.45, 8.57]], "Hf": [[2.58, 4.93, 7.61], [6.06, 8.05, 1.28], [3.7, 1.2, 3.6], [4.85, 4.69, 2.98], [11.03, 7.24, 3.42], [0.83, 8.11, 6.46], [7.56, 6.37, 3.68], [9.8, 11.29, 6.5], [1.5, 10.57, 4.77], [6.27, 5.06, 11.21], [4.5, 7.63, 9.75], [2.12, 4.6, 4.47], [8.48, 9.51, 3.24], [0.35, 10.87, 8.86], [9.51, 6.78, 0.86], [1.68, 1.98, 7.13], [5.47, 10.95, 0.84]], "O": [[9.62, 8.63, 1.86], [11.07, 4.43, 8.68], [1.21, 3.23, 0.52], [1.27, 8.92, 8.35], [9.71, 10.61, 8.45], [4.69, 11.34, 7.17], [7.22, 9.87, 1.44], [8.77, 7.89, 10.51], [0.52, 5.89, 4.54], [1.32, 3.75, 6.18], [7.59, 6.69, 5.65], [1.41, 6.42, 7.24], [5.23, 0.9, 2.33], [4.97, 4.14, 1.12], [10.15, 1.17, 4.76], [6.59, 0.95, 10.9], [10.31, 7.64, 6.6], [4.89, 6.6, 0.16], [1.03, 8.47, 4.36], [5.61, 6.54, 2.81], [9.2, 6.15, 8.66], [3.94, 5.88, 8.8], [6.69, 6.43, 9.49], [10.93, 1.75, 2.1], [8.98, 0.12, 2.71], [7.85, 8.23, 7.87], [0.14, 10.2, 6.3], [2.26, 1.44, 2.11], [0.37, 6.76, 9.76], [3.59, 5.26, 5.89], [5.23, 1.34, 5.05], [6.03, 2.22, 7.49], [2.58, 7.95, 10.49], [2.08, 3.23, 8.7], [4.34, 9.0, 8.34], [10.08, 5.3, 10.99], [6.89, 8.35, 3.37], [3.67, 3.26, 3.81], [2.66, 9.43, 6.12], [8.12, 3.55, 6.72], [4.56, 9.23, 1.76], [11.18, 1.23, 7.59], [0.25, 9.3, 10.55], [3.11, 10.6, 3.59], [8.58, 9.88, 5.51], [0.35, 0.5, 10.5], [3.88, 11.21, 11.16], [7.47, 6.34, 0.99], [8.05, 0.91, 6.75], [2.11, 1.07, 5.24], [5.85, 8.95, 10.72], [9.35, 5.92, 2.74], [3.68, 2.52, 6.89], [7.72, 3.44, 0.11], [3.13, 5.79, 3.12], [5.79, 3.47, 9.91], [2.22, 0.13, 8.14], [1.03, 3.62, 3.12], [6.67, 4.51, 3.94], [0.14, 10.8, 3.23], [0.18, 6.94, 1.53], [9.28, 7.89, 4.27], [8.03, 2.17, 9.12]], "Si": [[8.1, 7.26, 9.15], [7.66, 2.27, 7.51], [4.85, 1.5, 6.61], [1.12, 8.18, 9.8], [1.05, 2.53, 1.96], [10.54, 5.67, 9.48], [6.98, 2.45, 10.41], [10.44, 0.67, 3.23]]}}, "density": {"method": "The volume that VASP's r²SCAN+rVV10 gave after the learned potential's quench.", "known_error": "It was 4% from the measured density (root mean square) in 45 oxide glasses and dense films.", "g_per_cm3": 6.46}, "thermal_conductivity": {"method": "Calculated by the harmonic theory of Allen and Feldman, in r²SCAN+rVV10 without spin, by our plane-wave PAW DFT code. That relaxed the cell's atoms again at its volume, to 0.003 eV/Å, and found its force constants by perturbation theory, at 500 eV and Γ. They were interpolated to 4×4×4 wavevectors, with the long-ranged forces of the Born charges. A mode's diffusivity sums its couplings to the others by the heat flux, and we gave that sum's delta function a Gaussian's standard deviation of 1.1 meV, which is four spacings of the lower half of the modes. The modes have Bose–Einstein statistics, and the structure is frozen at every temperature. Anharmonicity, the long free paths of sound waves, any electrons' heat and a film's interfaces are left out.", "known_error": "It usually reads low, and it failed its check on films. For about 55 bulk oxide glasses at room temperature, it gave a median 0.8 of the measured value, and 0.65 to 1.1 for eight in ten. About a quarter of those were measured as diffusivities, which we multiplied by our own heat capacities. For 19 oxide and nitride films the median was 0.8 too, but that range was 0.5 to 1.6, and it predicted the changes between one laboratory's films no better than assuming none. In–Zn and In–Ga–Zn oxides read 0.45 to 0.75, and no oxide of Hf or Zr could be checked. Other temperatures are nearly unchecked, and the cold values can be much lower still, as Si₃N₄'s was at 100 K.", "cautions": ["Some of these results are doubtful; see the notes after them."], "at_300_k_w_per_m_k": 0.585, "along_x_y_and_z_at_300_k_w_per_m_k": [0.575, 0.625, 0.556], "by_temperature_w_per_m_k": {"100 K": 0.323, "150 K": 0.421, "200 K": 0.495, "250 K": 0.547, "300 K": 0.585, "400 K": 0.634, "500 K": 0.661, "600 K": 0.678}, "notes_on_the_results": {"cautions": ["In this cell, some interpolated modes away from Γ are imaginary, and are left out."]}}, "dielectric_response": {"method": "Perturbation theory in r²SCAN+rVV10 by our DFT code, on a shifted 2×2×2 mesh, with the ions' part from the harmonic modes at Γ. One soft mode can dominate that part in a cell.", "known_error": "These weren't themselves checked against measurements. In 356 oxide cells both constants were a median 2% above those of a method in VASP, whose static constant erred by about 25% against measured oxides. That one was 1.6 to 1.8 times too high for five of nine films with much La or Zr, and only 0.4 to 0.6 of the four highest measured constants, those of Nb₂O₅, SrTa₂O₆, LaLuO₃ and a bismuth borate.", "electronic_dielectric_constant": 3.44, "static_dielectric_constant": 13.9, "mean_born_charges_e": {"Al": 3.0, "Ba": 2.77, "Hf": 4.6, "O": -2.19, "Si": 3.27}}, "run_times": ["r²SCAN+rVV10 relaxation, perturbation theory with a field and Allen–Feldman sums in our DFT code (100 atoms): 786 s on 16 vCPUs (AMD EPYC)."]}